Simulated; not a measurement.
{"formula": "KCeP2S6", "space_group": "P2_1/c", "property": "Bader charges", "method": {"name": "r²SCAN, with Bader's analysis of the density", "program": "our DFT code", "known_error": "In our tests on over 100 crystals, our DFT code's and VASP's mean charges of an element differed by 0.01 e in the median, and by about 0.3 e at most, in perchlorates, where our DFT code's match a calculation with all the electrons."}, "notes": ["Sites are numbered by element in the order of the structure's list, and are given only where an element's atoms differ by 0.05 e or more.", "A Bader charge is not an oxidation state: in a salt it's usually smaller, and in an alloy it also counts how the atoms share the space.", "Our own script averages the atoms' charges, and gives any maximum of the density on a bond between two like atoms of a non-metal or metalloid to those atoms.", "The remaining notes are on the crystal's structure and ground state.", "r²SCAN leaves the 4f electron of trivalent Ce at the Fermi level, which can make an insulator a metal. A partly filled 4f shell has several states in r²SCAN, and a calculation can end in one that is up to 0.1 eV per atom above the lowest.", "r²SCAN can choose the wrong magnetic order, or give one to a crystal that really has none."], "caution": "The crystal's structure or ground state is in some doubt; see the notes after the results.", "structure": {"cell": {"a": 12.091, "b": 7.566, "c": 11.389, "beta": 109.59}, "sites": [["K", "4e", 0.1283, 0.0943, 0.3732], ["Ce", "4e", 0.3511, 0.6074, 0.5967], ["P", "4e", 0.2107, 0.6184, 0.267], ["P", "4e", 0.33, 0.1001, 0.7554], ["S", "4e", 0.1151, 0.5236, 0.3658], ["S", "4e", 0.1317, 0.7029, 0.0908], ["S", "4e", 0.228, 0.2132, 0.1446], ["S", "4e", 0.3236, 0.6918, 0.8622], ["S", "4e", 0.4107, 0.1833, 0.9332], ["S", "4e", 0.447, 0.5199, 0.1868]], "relaxed_in": "r²SCAN", "starting_structure": "a calculated one from the Open Quantum Materials Database"}, "values": {"mean_charges_e": {"K": 0.85, "Ce": 1.95, "P": 1.4, "S": -0.93}, "charges_of_unlike_sites_e": {"P1": 1.48, "P2": 1.31, "S1": -0.98, "S2": -0.93, "S3": -0.95, "S4": -0.95, "S5": -0.9, "S6": -0.89}, "mean_basin_volumes_Å3": {"K": 21.6, "Ce": 20.3, "P": 10.7, "S": 30.3}}, "ground_state": {"method": "r²SCAN", "program": "our DFT code", "energy_above_hull_meV_per_atom": 0, "magnetic_order": "ferromagnetic", "kind_of_order_is_decided_in_this_method": false}, "notes_on_the_results": {"notes": ["The remaining notes are on the crystal's structure and ground state.", "The magnetic order is undecided, since the lowest states are too close to rank with confidence.", "Beside the open 4f shell of trivalent Ce, the gap in r²SCAN usually opens at the 4f levels, and one of this size was typically a third of HSE06's in our tests."]}, "run_times": {"this_property": ["Our DFT code, r²SCAN single point with Bader charges (40 atoms, 48 k-points, spin-polarised): 20 min on 16 vCPUs (Intel Xeon)."]}}